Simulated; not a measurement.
{"reaction": "TeBr → Te + Br", "what": "Loss of Br from tellurium monobromide as a radical, in the gas", "about": "Each species is calculated as one uncharged molecule in vacuum, in its lowest form found, whatever its form in a real solid, liquid or vapour. Molecules are chosen to fill series, and some have never been made.", "series": ["Loss of Br from MBr as a radical, in the gas", "Loss of X from TeX as a radical, in the gas"], "method": {"program": "The DFT code, in Gaussian basis sets, with all electrons and scalar relativity (X2C).", "structures": "Shapes, conformers and spins were searched with the learned potential OrbMol-v2. The lowest few of each spin were then relaxed in PBE0-D3(BJ), which also gave the harmonic vibrations. That used x2c-TZVPPall on C and H, and the energies' basis on other atoms.", "energies": "Single points on those structures, each with a search for lower electronic states, in x2c-TZVPPall (quadruple zeta from K on) with added diffuse functions, and with no counterpoise correction. Open shells are unrestricted, and so is a singlet where that lowers it. Each species has the spin that is lowest in ωB97M-V, which is the main method. ωB97M(2) is a double hybrid.", "CCSD(T)": "On restricted Hartree–Fock orbitals, in x2c-TZVPPall, plus MP2's change on going to x2c-QZVPPall with added diffuse functions. Hf to Hg instead have cc-pwCVTZ-PP and cc-pwCVQZ-PP, with core potentials. The valence is correlated, with any shells just under it, and the rest is frozen. It isn't extrapolated to a complete basis.", "thermal_terms": "An ideal gas at 1 bar, of rigid rotors with PBE0-D3(BJ)'s unscaled harmonic vibrations. The entropy of modes under about 100 cm⁻¹ is damped by Grimme's formula. Only one conformer counts, so entropies and free energies of floppy molecules are rough. All the methods share these terms, and the spin–orbit shift.", "charges_and_bond_orders": "Intrinsic charges and spin populations come from the DFT code's own form of intrinsic atomic orbitals, and bond orders are Wiberg–Mayer indices in similar orbitals.", "spin_orbit_coupling": "Only degenerate radicals' first-order lowering is counted, from their PBE0 orbitals, or for a free atom from the DFT code's built-in PBE atom."}, "check_against_measurements": "On 36 measured main-group bond enthalpies (nearly all to H, halogens or alkyls, and none of them to Ga or In), ωB97M-V is off by a mean of 10 kJ/mol (3.1%), and passes the marks that were set beforehand. Its changes between like molecules are 18% off, and 40 of the 40 clear ones have the right sign. The other methods' mean errors are PBE0-D3(BJ) 4.7% on 39, r²SCAN-D4 5.4% on 39, ωB97M(2) 3.3%, CCSD(T) 3.3% on 38. Cases that the two ωB97M functionals were probably fitted to don't count for those.", "check_of_the_search": "Of 139 random reactions that were searched again, with 2.5 times the effort and other random starts, 0 of 263 species and 2 of 32 saddles came out over 4 kJ/mol lower. The largest fall in a barrier was 41 kJ/mol (13%). The reaction enthalpies moved by a mean of 0.1 kJ/mol (0.04%). That leaves out 1 whose repeat hadn't ended.", "doubts": ["TeBr has a degenerate ground state, whose spin–orbit lowering (about 23 kJ/mol to first order) is treated only roughly, and may be missed in part or wholly. Every method shares that error.", "Te has a degenerate ground state, whose spin–orbit lowering (about 27 kJ/mol to first order) is treated only roughly, and may be missed in part or wholly. Every method shares that error."], "products_less_reactants": {"enthalpy_at_298_K_kJ_per_mol": {"ωB97M-V": 210.7, "PBE0-D3(BJ)": 229.2, "r²SCAN-D4": 229.2, "ωB97M(2)": 218.8, "CCSD(T)": 211.3}, "agreement": "The 5 values agree on its sign. They span 19 kJ/mol, or 9% of ωB97M-V's.", "its_parts_kJ_per_mol": {"ωB97M-V electronic energy": 228.9, "spin–orbit shift": -19.1, "PBE0-D3(BJ) zero-point energy": -1.7, "heating to 298 K": 2.5}, "PBE0-D3(BJ)_entropy_at_298_K_J_per_mol_K": 94, "ωB97M-V_Gibbs_energy_at_1_bar_kJ_per_mol": {"298 K": 183, "500 K": 164, "700 K": 144}, "D3(BJ)_dispersion's_part_of_PBE0's_value_kJ_per_mol": 4.0}, "the_broken_bond_in_PBE0-D3(BJ)": {"ligand": "Br", "distances_Å": {"Te–Br": 2.456}, "bond_order": 1.11, "relaxed_force_constant_N_per_m": 221, "ligand's_intrinsic_charge_e": -0.18, "ligand's_Bader_charge_e": -0.32, "electronic_energy_to_part_the_unrelaxed_fragments_kJ_per_mol": 247, "their_relaxation_afterwards_kJ_per_mol": {"the rest": 0, "the ligand": 0}}, "ceilings_on_the_rate": {"method": "A rough ceiling, as no path was searched: the equilibrium constant, times the rate at which the two products would rejoin if every collision of hard spheres 5 Å across did so, and at most kT/h. A barrier to rejoining, a change of spin or the need to line up makes the real rate lower, perhaps by powers of ten. It's the forward rate alone, in the high-pressure limit, so a small molecule at a reactor's pressure can be far slower, and a surface far faster. The rates aren't checked against measurements, and an error of 10 kJ/mol changes one 8-fold at 300 °C. The methods share their entropies, whose error can be tenfold too, and isn't in the spread.", "200 °C": {"log10_of_the_rate_per_s": {"ωB97M-V": -8.6, "PBE0-D3(BJ)": -10.7, "r²SCAN-D4": -10.7, "ωB97M(2)": -9.5, "CCSD(T)": -8.7}, "spread_across_methods_in_powers_of_ten": 2.0, "in_ωB97M-V": {"set_by": "the products' parting", "ΔH_kJ_per_mol": 212, "log10_of_the_prefactor_of_exp(−ΔH/RT)_per_s": 14.7}}, "300 °C": {"log10_of_the_rate_per_s": {"ωB97M-V": -4.6, "PBE0-D3(BJ)": -6.3, "r²SCAN-D4": -6.3, "ωB97M(2)": -5.3, "CCSD(T)": -4.6}, "spread_across_methods_in_powers_of_ten": 1.7, "in_ωB97M-V": {"set_by": "the products' parting", "ΔH_kJ_per_mol": 212, "log10_of_the_prefactor_of_exp(−ΔH/RT)_per_s": 14.7}}, "400 °C": {"log10_of_the_rate_per_s": {"ωB97M-V": -1.7, "PBE0-D3(BJ)": -3.2, "r²SCAN-D4": -3.2, "ωB97M(2)": -2.4, "CCSD(T)": -1.8}, "spread_across_methods_in_powers_of_ten": 1.4, "in_ωB97M-V": {"set_by": "the products' parting", "ΔH_kJ_per_mol": 212, "log10_of_the_prefactor_of_exp(−ΔH/RT)_per_s": 14.7}}}, "species": [{"species": "TeBr", "name": "tellurium monobromide", "formula": "BrTe", "spin": "doublet", "⟨S²⟩_in_ωB97M-V": 0.754, "starts_relaxed": {"by the learned potential": 8, "by DFT, until clearly higher": 1}, "in_PBE0-D3(BJ)": {"bonds_to_the_centre": [{"ligand": "Br", "count": 1, "distances_Å": {"Te–Br": 2.456}, "bond_order": 1.11, "relaxed_force_constant_N_per_m": 221, "ligand's_intrinsic_charge_e": -0.18}], "centre's_charge_e": {"intrinsic": 0.18, "Bader": 0.32}, "centre's_intrinsic_spin_population": 0.91, "dipole_moment_D": 0.95, "highest_filled_level_eV": -6.35, "orbital_gap_eV": 2.04, "zero_point_energy_kJ_per_mol": 1.7, "entropy_at_298_K_J_per_mol_K": 264, "strongest_harmonic_infrared_bands_[cm⁻¹,km/mol]": [[276, 11]], "atoms_Å": "Te 0.000 0.000 0.000; Br -0.075 -2.280 0.910"}}, {"species": "Te", "name": "tellurium atom", "formula": "Te", "spin": "triplet", "⟨S²⟩_in_ωB97M-V": 2.003, "spins_tried": ["singlet", "triplet"], "electronic_energies_of_other_low_spins_over_this_one_kJ_per_mol": {"broken-symmetry singlet (a mixture of spins, with ⟨S²⟩ = 1.01 in ωB97M-V)": {"ωB97M-V": 29.7, "PBE0-D3(BJ)": 32.4, "r²SCAN-D4": 31.2, "ωB97M(2)": 35.5}}, "in_PBE0-D3(BJ)": {"centre's_intrinsic_spin_population": 2.0, "dipole_moment_D": 0.0, "highest_filled_level_eV": -6.29, "orbital_gap_eV": 2.26, "zero_point_energy_kJ_per_mol": 0.0, "entropy_at_298_K_J_per_mol_K": 183, "atoms_Å": "Te 0.000 0.000 0.000"}}, {"species": "Br", "name": "bromine atom", "formula": "Br", "smiles": "[Br]", "spin": "doublet", "⟨S²⟩_in_ωB97M-V": 0.752}], "run_times": ["search over shapes, conformers and spins, with the learned potential OrbMol-v2 (2 atoms): 12 s on 4 vCPUs (AMD EPYC).", "PBE0-D3(BJ) relaxations and vibrations, in the DFT code, 3 runs (1 to 2 atoms): 7 to 70 s each on 4 vCPUs (AMD EPYC, Intel Xeon).", "single points in four functionals, with PBE0's charges and bond orders, in the DFT code, 4 runs (1 to 2 atoms): 12 to 43 s each on 4 vCPUs (AMD EPYC, Intel Xeon).", "PBE0 single points without and with spin–orbit coupling, in the DFT code, 3 runs (1 to 2 atoms): 3 to 23 s each on 4 vCPUs (AMD EPYC).", "CCSD(T) in a triple-zeta basis, and MP2 in a quadruple-zeta one, in the DFT code, 3 runs (1 to 2 atoms): 4 to 19 s each on 4 vCPUs (AMD EPYC).", "PBE0-D3(BJ) single points of the two unrelaxed fragments, in the DFT code (1 atoms): 4 s on 4 vCPUs (AMD EPYC)."]}